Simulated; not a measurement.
{"material": "amorphous Al₂O₃", "defect": "interstitial H", "method": "These results are calculated by density functional theory, in the hybrid HSE06 unless a key names another functional. The film is modelled by 6 periodic cells, with no surface, which were chosen from 8 for a low energy and a wide gap. First the learned potential PET-MAD-S 1.6 quenched them from the melt at about 60 K/ps, with springs to keep hot anions from pairing. r²SCAN then aged each by keeping whichever of over 100 local disturbances lowered it, and r²SCAN+rVV10 relaxed it to zero stress. Plain r²SCAN then relaxed its atoms once more. Each site is a random hollow of a cell. The film only relaxes about the defect, and isn't melted or annealed with it, so an impurity that was there during growth may be bonded otherwise. The search can move the defect by a bond or more, and to another place at each charge. Our plane-wave PAW DFT code relaxed each charge at fixed volume and spin, first in r²SCAN (500 eV) from distorted starts and from the neighbouring charges' structures, and then in HSE06 (450 eV) from the best of those, at the k-point (¼, ¼, ¼), with Γ too for the band edges. Spin–orbit coupling and zero-point motion are left out. Charged cells have Kumagai and Oba's correction, and vertical levels that of Gake et al., both in our own code, with the film's dielectric constants from perturbation theory in r²SCAN, at Γ in one to three of its cells.", "known_error": "In our tests, mostly on vacancies, H and main-group guests in oxides and nitrides, a site's thermodynamic level in HSE06 moved by 0.05 eV in VASP at the same structures (root mean square), by 0.2 in a cell four times as large, and by 0.2 with 60% more starts, which moved a mean of six sites by 0.1. Most hardly moved, and a few by 1 eV or more. Those starts moved HSE06's vertical levels by 0.4 eV, and formation energies in both HSE06 and r²SCAN by 0.2, apart from two sites in Si₃N₄. Where we compared them, HSE06's gaps of such cells lay from about 1.5 eV under measured ones (SiO₂ and AlN) to about 1 over (Nb₂O₅), so whether a level near an edge is in a real film's gap isn't settled.", "check_against_measurements": "In HSE06, eleven vertical levels in amorphous oxides were 0.9 eV from measured absorption, photoemission and detrapping energies (root mean square), which misses our bar of 0.6, though an absorption also has the attraction that these leave out. The error in a change was 1.2 eV, against 2.1 for predicting none. HSE06's thermodynamic levels in two silicate glasses failed against redox potentials in melts: under 80% of pairs were in order, and changes were worse than predicting none. A melt compensates each charge and these cells don't, and the errors follow the defect's charge, by about 1 eV for each unit.", "definitions": "A level is the Fermi level at which two relaxed charges are equal in energy, whatever barrier lies between them. A vertical level keeps the atoms of its first charge, and has no attraction between electron and hole. Each method's edges are its own highest filled and lowest empty levels of the same cell with nothing added. They can be tail states, and they and the film's own traps can lie on the miscoordinated atoms that a fast quench leaves. U is the level at which a charge gains an electron less that at which it loses one. It is given only at sites where every carrier is on or beside the defect, so its mean needn't be the difference of the mean levels. A carrier counts as spread if under about half of it lies in a sphere of 15 atoms' volume. So small a cell can't hold a shallow, hydrogen-like state. A state with no unpaired electron is spin-restricted. Each method has its own state of each charge, which is the lowest that it found, except that one with a spread carrier has to be 0.7 eV lower to count, and one with a carrier trapped elsewhere 0.5 eV. Charges that weren't tried can be lower, as the film itself can trap further carriers. A bond is any contact within 0.45 Å of the covalent radii's sum that no third atom bridges at over 80°. Formation energies have the Fermi level at the method's own valence edge, and exchange atoms with H₂ molecules. They leave out what the glass itself gained, where undoing the defect shows a gain. An atom's spin or share is that in its Voronoi cell.", "charges_tried": ["+1", "0", "−1"], "site": "2 of 12", "place_angstrom": [10.59, 8.28, 2.76], "the_host_cells_atoms_by_number_of_bonds_in_r2scan": {"Al": {"4": 15, "5": 23, "6": 6}, "O": {"3": 53, "4": 13}}, "structure_before_relaxing_made_from_the_r2scan_host": {"lattice_angstrom": [[10.613, 0.201, -0.081], [0.205, 10.437, 0.081], [-0.082, 0.079, 10.507]], "positions_angstrom": {"Al1": [0.09, 1.56, 0.84], "Al2": [10.36, 4.73, 2.03], "Al3": [6.08, 9.12, 5.41], "Al4": [9.08, 7.19, 0.72], "Al5": [10.92, 10.19, 6.19], "Al6": [1.1, 4.56, 4.69], "Al7": [6.62, 8.23, 0.24], "Al8": [9.06, 8.56, 5.36], "Al9": [1.17, 6.33, 0.69], "Al10": [4.14, 3.89, 6.07], "Al11": [7.08, 5.2, 1.77], "Al12": [8.58, 2.74, 2.85], "Al13": [2.58, 0.48, 10.49], "Al14": [9.51, 4.34, 10.03], "Al15": [2.22, 7.5, 3.26], "Al16": [2.23, 0.08, 2.8], "Al17": [2.49, 2.92, 2.47], "Al18": [5.13, 1.25, 6.06], "Al19": [7.21, 7.86, 8.08], "Al20": [0.53, 5.56, 7.91], "Al21": [8.42, 10.6, 7.16], "Al22": [1.73, 3.21, 9.79], "Al23": [7.7, 0.56, 4.2], "Al24": [4.94, 3.39, 0.65], "Al25": [4.23, 6.46, 1.15], "Al26": [4.42, 6.78, 4.52], "Al27": [8.57, 10.39, 1.24], "Al28": [3.4, 0.84, 7.99], "Al29": [3.11, 9.39, 5.75], "Al30": [7.22, 7.48, 3.51], "Al31": [3.38, 5.25, 9.05], "Al32": [4.31, 8.61, 8.99], "Al33": [5.32, 0.55, 1.58], "Al34": [9.28, 2.84, 5.79], "Al35": [1.35, 7.0, 5.89], "Al36": [0.6, 8.96, 0.97], "Al37": [8.89, 1.88, 8.99], "Al38": [0.77, 8.59, 8.83], "Al39": [8.07, 4.79, 7.88], "Al40": [5.87, 0.5, 9.29], "Al41": [1.98, 2.05, 5.36], "Al42": [5.67, 2.74, 3.42], "Al43": [5.21, 6.2, 7.2], "Al44": [8.29, 5.3, 4.63], "O45": [8.32, 8.74, 7.01], "O46": [2.55, 9.13, 3.89], "O47": [5.61, 7.96, 4.1], "O48": [4.9, 7.86, 0.37], "O49": [7.68, 9.16, 4.2], "O50": [2.32, 1.61, 3.64], "O51": [1.3, 4.11, 2.92], "O52": [4.42, 4.56, 7.69], "O53": [2.65, 3.84, 5.13], "O54": [8.09, 3.51, 9.12], "O55": [4.93, 5.49, 5.53], "O56": [3.56, 0.18, 1.6], "O57": [6.92, 5.65, 3.52], "O58": [7.93, 7.68, 9.81], "O59": [6.89, 6.04, 7.9], "O60": [4.64, 10.19, 5.4], "O61": [0.76, 0.08, 1.77], "O62": [8.58, 7.0, 4.72], "O63": [9.1, 1.82, 7.19], "O64": [3.36, 1.94, 6.51], "O65": [9.35, 4.43, 3.54], "O66": [6.83, 9.94, 0.89], "O67": [7.57, 0.63, 8.7], "O68": [8.4, 4.39, 6.17], "O69": [5.33, 2.82, 5.15], "O70": [6.1, 9.01, 8.99], "O71": [10.71, 7.76, 10.08], "O72": [4.14, 6.87, 8.51], "O73": [3.13, 7.54, 5.64], "O74": [3.75, 6.57, 2.88], "O75": [10.49, 2.8, 9.6], "O76": [10.85, 8.54, 5.49], "O77": [1.85, 2.16, 0.93], "O78": [9.48, 8.92, 1.32], "O79": [8.15, 2.31, 4.53], "O80": [1.4, 6.33, 4.22], "O81": [1.78, 4.55, 8.55], "O82": [2.77, 6.14, 10.64], "O83": [0.5, 5.4, 6.19], "O84": [0.35, 2.83, 5.37], "O85": [1.73, 7.82, 1.67], "O86": [5.88, 7.9, 6.69], "O87": [1.59, 0.27, 5.76], "O88": [7.36, 7.29, 1.71], "O89": [10.36, 6.49, 1.81], "O90": [0.6, 4.6, 0.35], "O91": [8.48, 0.91, 2.59], "O92": [5.16, 1.19, 7.84], "O93": [9.6, 5.42, 8.55], "O94": [9.32, 0.88, 0.03], "O95": [9.36, 10.47, 5.44], "O96": [4.26, 3.12, 2.33], "O97": [1.21, 7.22, 7.77], "O98": [6.96, 3.41, 2.33], "O99": [9.81, 3.02, 1.61], "O100": [6.74, 0.37, 5.86], "O101": [2.28, 1.61, 9.1], "O102": [5.49, 5.13, 0.93], "O103": [5.94, 1.0, 3.18], "O104": [5.6, 1.76, 0.26], "O105": [8.56, 5.19, 0.74], "O106": [3.3, 9.5, 7.62], "O107": [3.5, 3.78, 10.14], "O108": [4.25, 10.33, 9.73], "O109": [1.6, 9.6, 10.1], "O110": [10.49, 9.99, 7.86], "H111": [10.59, 8.28, 2.76]}}, "gap_in_hse06_ev": 5.55, "gap_in_r2scan_ev": 4.45, "levels": [{"charges": "+1/0", "above_valence_edge_in_hse06_ev": 5.96, "below_conduction_edge_in_hse06_ev": -0.4, "above_valence_edge_in_r2scan_ev": 4.89, "notes_on_hse06": ["Here it lies above the conduction edge, so charge 0 is at best metastable."]}, {"charges": "0/−1", "above_valence_edge_in_hse06_ev": 2.45, "below_conduction_edge_in_hse06_ev": 3.11, "above_valence_edge_in_r2scan_ev": 1.69}, {"charges": "+1/−1", "above_valence_edge_in_hse06_ev": 4.2, "below_conduction_edge_in_hse06_ev": 1.35, "above_valence_edge_in_r2scan_ev": 3.29}], "vertical_levels": [{"from_charge": "0", "to_charge": "+1", "above_valence_edge_in_hse06_ev": -0.7, "below_conduction_edge_in_hse06_ev": 6.26, "notes_on_hse06": ["Here it lies within the valence band."]}, {"from_charge": "0", "to_charge": "−1", "above_valence_edge_in_hse06_ev": 5.07, "below_conduction_edge_in_hse06_ev": 0.48}, {"from_charge": "−1", "to_charge": "0", "above_valence_edge_in_hse06_ev": 0.2, "below_conduction_edge_in_hse06_ev": 5.36}], "u_by_charge_in_hse06_ev": {"0": -3.51}, "states_in_hse06": [{"charge": "+1", "unpaired_electrons": 0, "carriers": "on or beside the defect", "lowest_of_the_charges_tried_at_fermi_levels": "below 4.20 eV", "formation_energy_in_hse06_ev": -3.51, "formation_energy_in_r2scan_ev": -2.58, "correction_included_in_hse06_ev": 0.26, "bonds_of_the_added_H": "O at 0.97 Å", "unpaired_electrons_tried_in_either_method": [0], "starts": {"HSE06": 1, "r²SCAN": 21}, "largest_force_ev_per_angstrom": 0.02, "relaxed_positions_of_atoms_that_moved_over_0.15_angstrom": {"Al13": [2.58, 0.28, 10.49], "O61": [0.93, 0.1, 1.56], "O77": [1.83, 2.35, 0.98], "O80": [1.26, 6.38, 4.18], "O85": [1.62, 7.71, 1.75], "O89": [10.16, 6.53, 2.06], "O90": [0.48, 4.75, 0.48], "O101": [2.24, 1.47, 9.17], "O109": [1.71, 9.35, 10.07], "H111": [10.48, 6.96, 2.87]}}, {"charge": "0", "unpaired_electrons": 1, "carriers": "on or beside the defect", "formation_energy_in_hse06_ev": 2.45, "formation_energy_in_r2scan_ev": 2.3, "bonds_of_the_added_H": "none", "atoms_with_most_spin": [{"atom": "H111", "spin": 0.8}], "unpaired_electrons_tried_in_either_method": [1], "starts": {"HSE06": 1, "r²SCAN": 24}, "largest_force_ev_per_angstrom": 0.024, "relaxed_positions_of_atoms_that_moved_over_0.15_angstrom": {"H111": [10.09, 8.73, 3.33]}}, {"charge": "−1", "unpaired_electrons": 0, "lowest_of_the_charges_tried_at_fermi_levels": "above 4.20 eV", "formation_energy_in_hse06_ev": 4.9, "formation_energy_in_r2scan_ev": 3.99, "correction_included_in_hse06_ev": 0.22, "bonds_of_the_added_H": "Al at 1.59 Å", "other_minima": [{"uncorrected_energy_over_this_in_hse06_ev": 0.37, "unpaired_electrons": 0}], "unpaired_electrons_tried_in_either_method": [0], "starts": {"HSE06": 2, "r²SCAN": 15}, "largest_force_ev_per_angstrom": 0.02, "relaxed_positions_of_atoms_that_moved_over_0.15_angstrom": {"Al3": [6.18, 9.08, 5.85], "Al8": [9.63, 8.7, 4.43], "Al13": [2.57, 0.27, 10.41], "Al26": [4.52, 6.86, 4.64], "Al31": [3.37, 5.19, 9.19], "Al32": [4.38, 8.58, 8.53], "Al43": [5.13, 6.11, 7.33], "Al44": [8.39, 5.41, 4.61], "O45": [7.77, 8.79, 6.89], "O47": [5.89, 7.96, 4.48], "O48": [5.0, 7.88, 0.77], "O49": [7.97, 9.23, 3.68], "O62": [8.79, 7.1, 4.6], "O72": [4.1, 6.79, 8.69], "O74": [3.82, 6.66, 3.03], "O76": [11.05, 8.59, 5.59], "O78": [9.46, 8.94, 1.09], "O82": [2.8, 6.03, 10.81], "O86": [5.43, 7.94, 7.05], "O106": [3.15, 9.52, 7.53], "O108": [4.21, 10.2, 9.6], "O110": [10.26, 9.81, 7.86], "H111": [10.62, 8.92, 3.2]}}]}